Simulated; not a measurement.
{"formula": "La5Sc4Si4", "space_group": "I4/m", "property": "plasma frequency and Fermi velocity", "method": {"name": "r²SCAN", "program": "The DFT code and BoltzTraP2 26.3.1", "known_error": "In our tests on 28 metals, its plasma frequencies missed the measured ones by 13% in the median and were mostly too high, most of all in the magnets Fe and FeSn, at 1.7 and 2.6 times the measured."}, "notes": ["BoltzTraP2 interpolated the bands from 1271 irreducible k-points. The sums over the Fermi surface are at 300 K, without spin–orbit coupling, averaged over magnetic domains. The plasma frequency is Drude's, unscreened. All electrons are taken to have one mean free path λ, which isn't calculated. Correlations that make electrons heavier are left out.", "These are the figures of the magnetic order that is given, and can change much with that order.", "The remaining notes are on the crystal's structure and ground state.", "r²SCAN can give a metal moments that are too large, or that the real one lacks, and can choose the wrong order."], "caution": "The crystal's structure or ground state is in some doubt; see the notes after the results.", "structure": {"cell": {"a": 12.684, "c": 4.301}, "sites": [["La", "2a", 0, 0, 0], ["La", "8h", 0.2974, 0.3659, 0], ["Sc", "8h", 0.1014, 0.586, 0], ["Si", "8h", 0.0553, 0.2546, 0]], "relaxed_in": "r²SCAN", "starting_structure": "a calculated one from the Alexandria database"}, "values": {"plasma_frequency_eV": 0.97, "rms_fermi_velocity_1e5_m_per_s": 1.4, "resistivity_times_mean_free_path_1e-16_ohm_m2": 77.0, "lowest_plasma_frequency_eV": 0.85, "highest_plasma_frequency_eV": 1.18, "resistivity_times_mean_free_path_along_best_axis_1e-16_ohm_m2": 54.4, "resistivity_times_mean_free_path_along_worst_axis_1e-16_ohm_m2": 97.3}, "ground_state": {"method": "r²SCAN", "program": "dft", "energy_above_hull_meV_per_atom": 60, "magnetic_order": "antiferromagnetic", "kind_of_order_is_decided_in_this_method": false}, "notes_on_the_results": {"notes": ["The plasma frequency is 0.85 eV in the ab plane and 1.18 along c, with a root mean square of 0.97. On their own k-mesh, these sums have 0.49 states per eV and atom at the Fermi level.", "The resistivity times λ is 97.3 × 10⁻¹⁶ Ω m² in the ab plane and 54.4 along c, with a harmonic mean of 77.0.", "The remaining notes are on the crystal's structure and ground state.", "The magnetic order is undecided, since the lowest states are too close to rank with confidence.", "In its magnetic order, a distortion strains the crystal by up to 0.8% and shifts atoms by up to 0.02 Å, which is averaged out in the structure that is given."]}, "run_times": {"this_property": ["r²SCAN single point with band energies, 8 runs (13 atoms, 300 k-points, spin-polarised): from 1.9 min (bands at 182 k-points) to 4.0 min (bands at 481 k-points) on 16 vCPUs (AMD EPYC), summing to 21 min.", "BoltzTraP2, band interpolation and Boltzmann transport, 4 runs (13 atoms, 14 bands): from 4 s (62 irreducible k-points) to 11 s (1,271 irreducible k-points) on 4 vCPUs (AMD EPYC), summing to 25 s.", "Together these used 5.7 vCPU-hours."]}}